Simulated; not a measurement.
{"formula": "CaMg2", "space_group": "P6_3/mmc", "property": "relaxed structure and ground state", "method": {"name": "LDA", "program": "dft", "in_general": "The crystal is relaxed with density functional theory in a plane-wave PAW code, using LDA, the local density approximation, with spin. DFT starts from a learned potential's guess (PET-MAD or PET-OMat) where that lies near the starting structure, and from the starting structure too where the guess goes far. A few collinear magnetic orders are tried wherever a moment survives, and the relaxation keeps the starting symmetry unless such an order lowers it. All this is at 0 K, for perfectly ordered crystals, without zero-point energy, spin–orbit coupling, a Hubbard U or long-range dispersion forces.", "caveats": ["Its PAW files were made for PBE, and in tests two programs' LDA formation energies typically differed by 0.01 eV per atom, and by 0.02 in oxides."]}, "values": {"volume_Å3_per_atom": 26.35, "density_g_per_cm3": 1.86, "formation_energy_eV_per_atom": -0.132, "band_gap_eV": 0.0, "magnetic_order": "none"}, "structure": {"cell": {"a": 6.091, "c": 9.843}, "sites": [["Ca", "4f", "1/3", "2/3", 0.0617], ["Mg", "2a", 0, 0, 0], ["Mg", "6h", 0.8311, 0.6622, 0.25]], "relaxed_in": "LDA", "starting_structure": "a measured one from the Crystallography Open Database", "before_relaxation": {"space_group": "P6_3/mmc", "cell": {"a": 6.261, "c": 10.157}, "sites": [["Ca", "4f", "1/3", "2/3", 0.0619], ["Mg", "2a", 0, 0, 0], ["Mg", "6h", 0.8313, 0.6626, 0.25]]}}, "measured": ["Measured at an unlisted temperature: a = 6.261 Å and c = 10.157 Å (Amerioun et al., Inorganic Chemistry, 2003; COD 4313238). The relaxed volume is 8.3% smaller. In the measured cell, the relaxed fractional coordinates put every atom within 0.01 Å of its measured place."], "notes_on_the_results": {"notes": ["Relaxed CaMg₂: space group P6_3/mmc, 12 atoms in the primitive cell, 26.35 Å³ per atom, 1.86 g/cm³", "Neighbours: Ca has 12 Mg (3 at 3.52 and 9 at 3.57 Å) and 4 Ca (1 at 3.71 and 3 at 3.72 Å). Mg1 has 6 Mg at 3.04 Å and 6 Ca at 3.57 Å [icosahedron]. Mg2 has 6 Mg (2 at 3.00, 2 at 3.04 and 2 at 3.09 Å) and 6 Ca (2 at 3.52 and 4 at 3.57 Å) [icosahedron].", "Formation energy: −0.132 eV per atom, from fcc Ca (space group Fm-3m) and hcp Mg (space group P6_3/mmc).", "Magnetism: no moments. No lower state came from starting with parallel or opposed spins.", "Band gap (LDA): none, so it is a metal. The density of states at the Fermi level, averaged over about 0.1 eV, is 0.64 per eV per atom."]}, "run_times": {"this_calculation": ["LDA single point, 8 runs (12 atoms): from 5 s (144 k-points, light settings) to 15 s (144 k-points, spin-polarised, light settings) on 4 vCPUs (AMD EPYC), summing to 74 s.", "LDA single point, 2 runs (24 atoms, 72 k-points, spin-polarised, light settings): 6 to 8 s each on 16 vCPUs (AMD EPYC).", "LDA relaxation (12 atoms, 144 k-points, 5 steps): 12 s on 4 vCPUs (AMD EPYC).", "LDA relaxation (12 atoms, 320 k-points, 4 steps): 5 s on 16 vCPUs (AMD EPYC).", "LDA single point with band energies (12 atoms, 196 k-points, bands at 88 k-points): 6 s on 16 vCPUs (AMD EPYC).", "Together these used 12 vCPU-minutes."]}}